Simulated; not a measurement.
{"formula": "Ba2RhO4", "space_group": "I4/mmm", "property": "Bader charges", "method": {"name": "r²SCAN, with Bader's analysis of the density", "program": "our DFT code", "known_error": "In our tests on over 100 crystals, our DFT code's and VASP's mean charges of an element differed by 0.01 e in the median, and by about 0.3 e at most, in perchlorates, where our DFT code's match a calculation with all the electrons."}, "notes": ["Sites are numbered by element in the order of the structure's list, and are given only where an element's atoms differ by 0.05 e or more.", "A Bader charge is not an oxidation state: in a salt it's usually smaller, and in an alloy it also counts how the atoms share the space.", "Our own script averages the atoms' charges, and gives any maximum of the density on a bond between two like atoms of a non-metal or metalloid to those atoms.", "Electrons between the atoms, as in an electride, count as an atom's unless the density has a maximum there.", "The remaining notes are on the crystal's structure and ground state.", "Without a U, r²SCAN can turn an insulating oxide or halide with moments into a metal.", "r²SCAN can give a metal moments that are too large, or that the real one lacks, and can choose the wrong order."], "caution": "The crystal's structure or ground state is in some doubt; see the notes after the results.", "structure": {"cell": {"a": 4.005, "c": 13.319}, "sites": [["Ba", "4e", 0, 0, 0.3556], ["Rh", "2a", 0, 0, 0], ["O", "4c", 0, 0.5, 0], ["O", "4e", 0, 0, 0.1538]], "relaxed_in": "r²SCAN", "starting_structure": "a calculated one, made by putting other elements into a structure from the Materials Project or the Crystallography Open Database and relaxing it with the learned potential PET-OMat"}, "values": {"mean_charges_e": {"Ba": 1.55, "Rh": 1.57, "O": -1.17}, "charges_of_unlike_sites_e": {"O1": -1.09, "O2": -1.25}, "mean_basin_volumes_Å3": {"Ba": 22.6, "Rh": 10.7, "O": 12.8}}, "ground_state": {"method": "r²SCAN", "program": "our DFT code", "energy_above_hull_meV_per_atom": 10, "magnetic_order": "ferromagnetic", "kind_of_order_is_decided_in_this_method": false}, "notes_on_the_results": {"notes": ["The remaining notes are on the crystal's structure and ground state.", "The magnetic order is undecided, since the lowest states are too close to rank with confidence.", "The ground state leaves out spin–orbit coupling, which is strong on Rh, and can change or remove the moments, and with them the order and any gap."]}, "run_times": {"this_property": ["Our DFT code, r²SCAN single point with Bader charges (7 atoms, 1,152 k-points, spin-polarised): 61 s on 4 vCPUs (AMD EPYC)."]}}